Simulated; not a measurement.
{"formula": "C6H5IN2O2", "space_group": "P-1", "property": "band gap under pressure", "method": {"name": "r²SCAN+rVV10, from cells of slightly less and more volume with the shape and atoms relaxed, at 0 K", "program": "dft", "known_error": "In our tests of r²SCAN on nine mostly stiff crystals without moments, the gap's dE/d ln V was on average 1.0 eV from the measured one and its dE/dP 7 meV per GPa, though a soft crystal's error per GPa can be many times that."}, "notes": ["Its molecules, chains or layers are only weakly bound to one another, so the modulus, and any slope per GPa, is rough.", "The slopes leave out spin–orbit coupling, which can change them."], "caution": "The crystal's structure or ground state is in some doubt; see the notes after the results.", "values": {"gap_slope_with_pressure_meV_per_GPa": -96.9, "gap_slope_with_log_volume_eV": 1.24, "least_direct_gap_slope_with_log_volume_eV": 1.06, "hydrostatic_bulk_modulus_GPa": 12.8}, "structure": {"cell": {"a": 7.043, "b": 7.736, "c": 7.906, "alpha": 68.88, "beta": 87.35, "gamma": 66.73}, "sites": [["C", "2i", 0.0623, 0.4706, 0.2508], ["C", "2i", 0.0604, 0.1596, 0.5702], ["C", "2i", 0.1271, 0.5424, 0.6897], ["C", "2i", 0.1286, 0.6941, 0.532], ["C", "2i", 0.2505, 0.3153, 0.3554], ["C", "2i", 0.2497, 0.1638, 0.5128], ["H", "2i", 0.0624, 0.2631, 0.9764], ["H", "2i", 0.2021, 0.6301, 0.0623], ["H", "2i", 0.2724, 0.7025, 0.4842], ["H", "2i", 0.396, 0.3213, 0.3089], ["H", "2i", 0.3926, 0.0494, 0.596], ["O", "2i", 0.1082, 0.9981, 0.2141], ["O", "2i", 0.2302, 0.8761, 0.8238], ["N", "2i", 0.0602, 0.0046, 0.7355], ["N", "2i", 0.0668, 0.6231, 0.1038], ["I", "2i", 0.4095, 0.3218, 0.8437]], "relaxed_in": "r²SCAN+rVV10", "starting_structure": "a measured one from the Crystallography Open Database"}, "ground_state": {"method": "r²SCAN+rVV10", "program": "dft", "energy_above_hull_meV_per_atom": 424, "band_gap_eV": 1.93, "band_gap_with_spin_orbit_eV": 1.92, "magnetic_order": "none"}, "notes_on_the_results": {"notes": ["With 2% less and more volume (steps of 0.02 in ln V), and the shape and atoms relaxed, the pressure changes by +0.28 and −0.23 GPa, which is a bulk modulus of 12.8 GPa. Each 1% of volume changes a by 0.41%, b by 0.54% and c by 0.30%, and the angles too.", "The r²SCAN+rVV10 gap changes by −25 meV when squeezed and by +24 meV when stretched, so dE/d ln V is 1.24 eV and dE/dP is −96.9 meV per GPa.", "The least direct gap changes by −22 meV when squeezed and by +21 meV when stretched, so its dE/d ln V is 1.06 eV and its dE/dP is −82.8 meV per GPa.", "The remaining notes are on the crystal's structure and ground state.", "In our tests on crystals of molecules, so narrow a gap in r²SCAN+rVV10 was typically 25 to 40% narrower than HSE06's, which may itself be too narrow."]}, "run_times": {"this_property": ["r²SCAN+rVV10 relaxation in a fixed cell, 11 runs (32 atoms, 120 k-points): from 17 s (4 steps) to 1.9 min (7 steps) on 16 vCPUs, summing to 11 min.", "r²SCAN+rVV10 single point with band energies, 3 runs (32 atoms, 36 k-points): from 13 s to 19 s (both of those: bands at 56 k-points) on 16 vCPUs (Intel Xeon), summing to 50 s.", "Together these used 3.1 vCPU-hours."]}}